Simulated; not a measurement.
{"formula": "La3HfBi5", "space_group": "P6_3/mcm", "property": "dilute substitutional solute", "of": {"solute": "Zn"}, "method": {"name": "r²SCAN+rVV10 supercell, relaxed in a fixed cell and corrected for its strain", "program": "dft", "known_error": "In pure non-magnetic metals, plain r²SCAN missed 22 measured heats of solution by 0.13 eV on average and up to 0.5, 32 changes of volume by 0.6 Å³ and up to 3.8, with transition metals' the worst, and 18 bindings with a vacancy by 0.07 eV and up to 0.2, and all three heats at saturation were 0.3 to 0.7 eV too high; no compound was checked."}, "notes": ["One atom of Zn took the place of one of Hf or Bi or La in a supercell of 54 atoms that repeats every 9.8 Å, and the atoms were relaxed in the fixed cell. Each of four unlike sites was calculated.", "An element's sites are numbered in the order in which the structure lists them.", "The values leave out spin–orbit coupling."], "caution": "Some of these results are doubtful; see the notes after them.", "values": {"replaces": "Hf", "heat_of_solution_from_its_element_eV": 0.81, "chemical_potential_of_the_replaced_atom_for_that_heat_from_its_element_eV": -0.98, "heat_of_solution_at_saturation_eV": 0.93, "change_of_volume_Å3_per_solute_atom": -1.9}, "structure": {"cell": {"a": 9.812, "c": 6.507}, "sites": [["La", "6g", 0.3811, 0, 0.25], ["Hf", "2b", 0, 0, 0], ["Bi", "4d", "1/3", "2/3", 0], ["Bi", "6g", 0.7416, 0, 0.25]], "relaxed_in": "r²SCAN+rVV10", "starting_structure": "a measured one from the Crystallography Open Database"}, "ground_state": {"method": "r²SCAN+rVV10", "program": "dft", "energy_above_hull_meV_per_atom": 0, "magnetic_order": "none"}, "notes_on_the_results": {"notes": ["Its heat of solution on Hf is 0.81 eV, counted from hcp Zn (space group P6_3/mmc). That is for the growth of the host that favours the solute most, with a chemical potential, counted from the element at 0 K, of −0.98 eV for Hf, in equilibrium with solid LaBi from the Materials Project and solid LaBi₂ from our own calculations. The heat would be 0.94 eV on Bi2, 1.08 eV on Bi1 and 1.33 eV on La, in the growth that favours each. So those differences needn't be site preferences. The Zn prefers the site of Hf to that of Bi2 by 0.56 eV where the host is grown poorest in Hf, the site of Bi2 to that of Hf by 0.74 eV where it is poorest in Bi, and the site of Hf to that of La by 0.17 eV where it is poorest in La. At saturation the heat on Hf is 0.93 eV, with chemical potentials, counted from the elements at 0 K, of −0.07 eV for Zn and −0.94 eV for Hf, in equilibrium with solid LaBi from the Materials Project and solid La₂ZnBi₄ from the Materials Project. The higher the heat at saturation, the less dissolves.", "With the Zn on Hf, relaxing moves the nearest atoms: 6 Bi by 0.02 Å inwards; 2 Hf by 0.08 Å inwards. The Zn stays on the site, and as nearest neighbours has 6 Bi at 3.00 Å and 2 Hf at 3.17 Å. By the cell's stress and the host's bulk modulus, each atom of Zn would shrink the crystal by 1.9 Å³, or 6% of a mean atom's volume. This state has no moments, and no run started with one on the solute.", "On Bi2 the Zn would change the volume by −6.5 Å³, and has 2 Hf at 2.90 Å and 5 La at 3.25 to 3.74 Å. On Bi1 it would change the volume by −9.1 Å³, and has 2 Bi at 3.18 Å and 6 La at 3.52 Å. On La it would change the volume by −3.3 Å³, ends 0.83 Å off the site, and has 4 Bi at 2.88 to 3.15 Å.", "No site between the atoms was calculated. Each cell was relaxed again after the Zn had been pushed 0.3 Å off its place, so that no symmetry could hold it. That lowered the cell's energy by 0.06 eV for the lone Zn on La, and the results above are for that form. A lower form may still have been missed. Zero-point motion and the entropy of vibrations are left out."]}, "run_times": {"this_property": ["Choice of a supercell: 2 s on 16 vCPUs (AMD EPYC).", "r²SCAN+rVV10 single point (18 atoms, 324 k-points): 46 s on 4 vCPUs (AMD EPYC 9R45).", "r²SCAN+rVV10 single point, 7 runs: from 21 s (18 atoms, 324 k-points) to 6.7 min (54 atoms, 108 k-points) on 16 vCPUs, summing to 17 min.", "r²SCAN+rVV10 relaxation in a fixed cell, 13 runs (54 atoms, 18 k-points): from 32 s (4 steps) to 5.6 min (7 steps) on 16 vCPUs, summing to 25 min.", "Together these used 11 vCPU-hours.", "Its runs, timed or not, include those on the perfect crystal, but not any shared ones behind its elements' energies and its competing phases."]}}